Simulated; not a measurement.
{"formula": "Na2SrP2S6·8H2O", "space_group": "C2/c", "property": "band gap", "method": {"name": "HSE06, without phonons or spin–orbit coupling, but for the values that name the coupling", "program": "dft", "known_error": "In our tests on crystals other than halides to which it gave 4 to 6 eV, HSE06 missed 14 measured band gaps by 0.4 eV on average, nearly always too narrow, and 28 edges of absorption by as much, either way."}, "notes": ["Coordinates of k are in the reciprocal axes of the conventional cell."], "structure": {"cell": {"a": 14.652, "b": 9.267, "c": 14.115, "beta": 115.15}, "sites": [["Na", "4c", 0.25, 0.25, 0], ["Na", "4e", 0, 0.1785, 0.25], ["Sr", "4e", 0, 0.7444, 0.25], ["H", "8f", 0.0512, 0.0108, 0.9212], ["H", "8f", 0.042, 0.3117, 0.9801], ["H", "8f", 0.0654, 0.0259, 0.6249], ["H", "8f", 0.0892, 0.4417, 0.9501], ["H", "8f", 0.1408, 0.4469, 0.6944], ["H", "8f", 0.1488, 0.4867, 0.2959], ["H", "8f", 0.2043, 0.069, 0.8291], ["H", "8f", 0.2227, 0.2146, 0.7841], ["P", "8f", 0.201, 0.2371, 0.5431], ["O", "8f", 0.0088, 0.0303, 0.6444], ["O", "8f", 0.0865, 0.3352, 0.9463], ["O", "8f", 0.0991, 0.4733, 0.7303], ["O", "8f", 0.1894, 0.1729, 0.8253], ["S", "8f", 0.0679, 0.3274, 0.4497], ["S", "8f", 0.1891, 0.0221, 0.5647], ["S", "8f", 0.2214, 0.1636, 0.3168]], "relaxed_in": "r²SCAN+rVV10", "starting_structure": "a measured one from the Crystallography Open Database"}, "values": {"band_gap_eV": 4.52, "gap_type": "direct", "valence_top_at": "zone-boundary point k = (1, 0, 0)", "conduction_bottom_at": "zone-boundary point k = (1, 0, 0)", "least_direct_gap_eV": 4.52, "band_gap_with_spin_orbit_eV": 4.52}, "ground_state": {"method": "r²SCAN+rVV10", "program": "dft", "energy_above_hull_meV_per_atom": 15, "band_gap_eV": 3.73, "magnetic_order": "none"}, "notes_on_the_results": {"notes": ["Spin–orbit coupling doesn't change the gap in r²SCAN on this structure, and so is taken not to change HSE06's."]}, "run_times": {"this_property": ["HSE06 single point with band energies (70 atoms, 9 k-points, bands at 5 k-points): 35 s on 32 vCPUs (AMD EPYC).", "r²SCAN single point, 2 runs (70 atoms): 11 s (15 k-points) and 25 s (63 k-points) on 16 vCPUs (AMD EPYC).", "r²SCAN single point with band energies, 3 runs (70 atoms, 15 k-points): from 28 s (bands at 30 k-points) to 45 s (bands at 59 k-points) on 16 vCPUs (AMD EPYC), summing to 1.8 min.", "r²SCAN+SOC single point with band energies (70 atoms, 15 k-points, with a search for the band edges over many further k-points): 48 s on 16 vCPUs (AMD EPYC).", "Together these used 69 vCPU-minutes.", "Of these, the runs added for a study of the band edges with spin–orbit coupling (methods run: r²SCAN, r²SCAN+SOC) used 50 vCPU-minutes.", "A calculation may also rest on runs that weren't added for it."]}}